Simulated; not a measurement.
{"formula": "La2Ni2Zn3Al", "space_group": "Cm", "property": "surface energy and work function", "of": {"face": "(0 0 1)", "terminations": ["Zn, with La at 1.36 Å beneath it as cut", "Zn, with LaNi at 1.44 Å beneath it as cut"]}, "method": {"name": "r²SCAN on a slab", "program": "dft", "known_error": "In our r²SCAN tests, work functions were 0.2 eV too low on average and up to 0.7 (37 faces of 16 crystals), and five elements' mean surface energies within 21% of measurement; compounds' are untested."}, "notes": ["The slab has no spin, so any moment that Ni would take up at the face is left out.", "The surface stress is rough: in our test on one face of a metal, it went from 0.8 to 1.9 N/m with the mesh and the thickness.", "The cut breaks 19.7 La–Zn (3.21 to 3.24 Å), 9.8 Ni–Zn (2.53 to 2.58 Å), 9.8 Zn–Zn (2.77 Å) and 4.9 La–La (3.73 Å) bonds per nm², for the two new faces together.", "The slab's two sides differ, so its energy and stress are their means, and any pair of numbers is in the order of the terminations.", "The slab is bare and stoichiometric. A learned potential (PET-OMat) chose its cut and starting positions, from which r²SCAN relaxed it, with its middle held. A reconstruction may have been missed, and no other thickness was tried."], "values": {"mean_surface_energy_J_per_m2": 1.28, "work_function_eV": [3.94, 3.93], "mean_tensile_surface_stress_averaged_over_directions_N_per_m": 0.5, "outer_atoms_move_out_from_slab_middle_A": [{"Zn": -0.19}, {"Zn": -0.22}]}, "structure": {"cell": {"a": 9.773, "b": 4.165, "c": 7.312, "beta": 90.02}, "sites": [["La", "2a", 0, 0, 0], ["La", "2a", 0.1052, 0, 0.4909], ["Ni", "2a", 0.2637, 0, 0.9838], ["Ni", "2a", 0.8349, 0, 0.4951], ["Zn", "2a", 0.3855, 0, 0.2965], ["Zn", "2a", 0.3905, 0, 0.6837], ["Zn", "2a", 0.7175, 0, 0.1863], ["Al", "2a", 0.7196, 0, 0.7985]], "relaxed_in": "r²SCAN", "starting_structure": "a calculated one from the Open Quantum Materials Database", "slab": {"atoms": 16, "thickness_A": 14.6, "surface_cell": {"a": 4.17, "b": 5.31, "gamma": 113.1}}}, "ground_state": {"method": "r²SCAN", "program": "dft", "energy_above_hull_meV_per_atom": 17, "magnetic_order": "none"}, "notes_on_the_results": {"notes": ["Another cut of this face gives 1.28 J/m², as the mean of its two sides.", "Another cut of this face gives 1.29 J/m², as the mean of its two sides."]}, "run_times": {"this_property": ["The learned potential PET-OMat, first guess at the structure, which DFT may not use (8 atoms): 12 s on 4 vCPUs (AMD EPYC).", "The learned potential PET-OMat, screening and relaxations of candidate slabs, 3 runs (at most 112 atoms): from 27 s (1 face) to 2.8 min (13 faces) on 16 vCPUs, summing to 4.0 min.", "r²SCAN relaxation in a fixed cell, 6 runs (cell with vacuum): from 38 s (16 atoms, 81 k-points, 5 steps) to 3.1 min (32 atoms, 36 k-points, 6 steps) on 16 vCPUs (Intel Xeon), summing to 10 min.", "r²SCAN single point, 11 runs: from 39 s (16 atoms, 169 k-points, cell with vacuum) to 3.8 min (16 atoms, 728 k-points) on 16 vCPUs, summing to 19 min.", "Together these used 8.9 vCPU-hours.", "These runs were for 6 cuts of its faces together."]}}